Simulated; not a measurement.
{"formula": "ScTaGe", "space_group": "P4/nmm", "property": "surface energy and work function", "of": {"face": "(1 0 0)", "termination": "ScTaGe, with ScTaGe at 1.96 Å beneath it as cut"}, "method": {"name": "r²SCAN on a slab", "program": "dft", "known_error": "In our r²SCAN tests on four faces of Fe and Ni, work functions were 0.25 to 1.0 eV too low, and Fe's mean surface energy matched measurement; other magnets' are untested."}, "notes": ["The slab was started in the crystal's magnetic order, and no other was tried at the face.", "The surface stress is rough: in our test on one face of a metal, it went from 0.8 to 1.9 N/m with the mesh and the thickness.", "The slab is bare and stoichiometric. A learned potential (PET-OMat) chose its cut and starting positions, from which r²SCAN relaxed it. A reconstruction may have been missed, and no other thickness was tried.", "The values leave out spin–orbit coupling.", "The remaining notes are on the crystal's structure and ground state.", "r²SCAN can give a metal moments that are too large, or that the real one lacks, and can choose the wrong order."], "values": {"surface_energy_J_per_m2": 2.07, "work_function_eV": 3.77, "tensile_surface_stress_averaged_over_directions_N_per_m": 1.8, "outer_atoms_move_out_from_slab_middle_A": {"Sc": -0.12, "Ta": -0.06, "Ge": -0.04}}, "structure": {"origin_choice": 2, "cell": {"a": 3.913, "c": 7.422}, "sites": [["Sc", "2c", 0.25, 0.25, 0.3514], ["Ta", "2a", 0.75, 0.25, 0], ["Ge", "2c", 0.25, 0.25, 0.7367]], "relaxed_in": "r²SCAN", "starting_structure": "a calculated one from the Open Quantum Materials Database", "slab": {"atoms": 18, "thickness_A": 11.7, "surface_cell": {"a": 3.91, "b": 7.42, "gamma": 90.0}}}, "ground_state": {"method": "r²SCAN", "program": "dft", "energy_above_hull_meV_per_atom": 0, "magnetic_order": "ferromagnetic"}, "notes_on_the_results": {"notes": ["The cut breaks 13.8 Sc–Ge (2.84 Å), 6.9 Sc–Sc (3.54 Å), 6.9 Sc–Ta (3.26 Å), 6.9 Ta–Ge (2.77 Å) and 6.9 Ta–Ta (2.77 Å) bonds per nm², for the two new faces together."]}, "run_times": {"this_property": ["The learned potential PET-OMat, first guess at the structure, which DFT may not use (6 atoms): 9 s on 4 vCPUs (Intel Xeon).", "The learned potential PET-OMat, screening and relaxations of candidate slabs, 3 runs (at most 96 atoms): from 24 s (1 face) to 54 s (12 faces) on 16 vCPUs, summing to 2.1 min.", "r²SCAN relaxation in a fixed cell (12 atoms, 100 k-points, spin-polarised, cell with vacuum, 4 steps): 61 s on 4 vCPUs (Intel Xeon Platinum 8488C).", "r²SCAN relaxation in a fixed cell, 2 runs (18 atoms, 50 k-points, spin-polarised, cell with vacuum): 59 s (5 steps) and 76 s (6 steps) on 16 vCPUs (Intel Xeon).", "r²SCAN single point, 2 runs (spin-polarised): 44 s (6 atoms, 1,764 k-points) and 49 s (12 atoms, 196 k-points, cell with vacuum) on 4 vCPUs (Intel Xeon Platinum 8375C).", "r²SCAN single point, 4 runs (spin-polarised): from 31 s (6 atoms, 1,904 k-points) to 2.4 min (18 atoms, 98 k-points, cell with vacuum) on 16 vCPUs (Intel Xeon), summing to 4.6 min.", "Together these used 2.5 vCPU-hours.", "These runs were for 3 cuts of its faces together."]}}